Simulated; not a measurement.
{"formula": "TiOs", "space_group": "Pm-3m", "property": "optical response and colour of a metal", "method": {"name": "r²SCAN", "program": "dft", "known_error": "In our tests on 21 metals, its reflectance near 633 nm missed the measured one by 4 percentage points in the median, but by 19 to 28 in copper, TiN and AuAl₂, and in an earlier test by 38 in VN."}, "notes": ["The spectrum is that of independent particles, without local fields or spin–orbit coupling. The free electrons' damping isn't calculated, but taken as 0.1 eV. The transitions between bands are smeared by 0.1 eV, and their lifetimes, which would smooth peaks and dips, are left out.", "A reflectance is a flat surface's at normal incidence, and the colour is that of its mirror reflection in daylight. They and ε are means over polarisations. The film is free-standing and has that mean ε, and the sunlight is AM1.5G. The sphere is far smaller than the wavelength, and a value for a range is a mean over photon energy.", "The lowest plasmon is taken as the first energy at which ε₁ rises through zero with an ε₂ under 2, or under 5 if that zero is sharp. The strongest peak of energy loss can lie far higher. Over 8 eV ε₁ often grazes zero, so the plasmon can be many eV wide, and another zero could have counted. Its energy hasn't been tested against measurement."], "structure": {"cell": {"a": 3.081}, "sites": [["Ti", "1a", 0, 0, 0], ["Os", "1b", 0.5, 0.5, 0.5]], "relaxed_in": "r²SCAN", "starting_structure": "a measured one from the Crystallography Open Database"}, "values": {"unscreened_plasma_energy_of_free_electrons_eV": 4.21, "lowest_plasmon_eV": 12.32, "interband_onset_eV": null, "reflectance_percent": {"450 nm": 60, "550 nm": 63, "633 nm": 57, "650 nm": 56}, "permittivity_at_633_nm": {"ε1": 39, "ε2": 27}, "interband_ε2": {"0.5 eV": 3.5, "0.75 eV": 0.91, "1 eV": 4.0, "1.25 eV": 8.3, "1.5 eV": 14, "2 eV": 28, "3 eV": 36, "5 eV": 15}, "colour_CIELAB": {"L*": 83, "a*": -4, "b*": 1, "C*": 4}, "sunlight_absorbed_by_an_opaque_piece_percent": 46, "daylight_through_a_10_nm_film_percent": 8, "absorption_of_a_small_sphere_in_water_um2_per_um3": {"400 to 700 nm": 5.1, "700 to 1350 nm": 1.4}, "mean_interband_ε2_from_800_to_2500_nm": 5.7}, "ground_state": {"method": "r²SCAN", "program": "dft", "energy_above_hull_meV_per_atom": 0, "magnetic_order": "none"}, "notes_on_the_results": {"notes": ["The mean ε₁ first rises through zero at 0.74 eV, but with an ε₂ of 5.1 that is too damped to count as a plasmon. The lowest zero that is sharp, or has little loss, is the plasmon at 12.32 eV.", "Up to 8 eV, the mean ε₂ of the transitions between bands has local peaks of 52 at 2.3 eV and 29 at 4.3 eV. It is already over 1 at 0.3 eV, the lowest energy that is looked at, so no onset is given. A clear window, in which it stays under 1 just above the plasmon, is looked for only where the plasmon lies under 5 eV.", "Between 0.5 and 5 eV, a small sphere of it in water absorbs with its most prominent peak at 0.72 eV, where its cross-section for each volume is 13 μm² per μm³ and ε is −2.7 + 5.7i. By 5 eV that cross-section has risen further, to 33. The sphere's plasmon needs ε₁ near −3.5 and a small ε₂."]}, "run_times": {"this_property": ["r²SCAN single point with independent-particle optics (2 atoms, 2,048 k-points, 20 empty bands): 13 s on 4 vCPUs (AMD EPYC)."]}}